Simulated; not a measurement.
{"formula": "Mg12In3Bi", "space_group": "P4/mmm", "property": "optical response and colour of a metal", "method": {"name": "r²SCAN", "program": "dft", "known_error": "In our tests on 21 metals, its reflectance near 633 nm missed the measured one by 4 percentage points in the median, but by 19 to 28 in copper, TiN and AuAl₂, and in an earlier test by 38 in VN."}, "notes": ["The spectrum is that of independent particles, without local fields or spin–orbit coupling. The free electrons' damping isn't calculated, but taken as 0.1 eV. The transitions between bands are smeared by 0.1 eV, and their lifetimes, which would smooth peaks and dips, are left out.", "A reflectance is a flat surface's at normal incidence, and the colour is that of its mirror reflection in daylight. They and ε are means over polarisations. The film is free-standing and has that mean ε, and the sunlight is AM1.5G. The sphere is far smaller than the wavelength, and a value for a range is a mean over photon energy.", "The lowest plasmon is taken as the first energy at which ε₁ rises through zero with an ε₂ under 2, or under 5 if that zero is sharp. The strongest peak of energy loss can lie far higher. Over 8 eV ε₁ often grazes zero, so the plasmon can be many eV wide, and another zero could have counted. Its energy hasn't been tested against measurement."], "structure": {"cell": {"a": 4.473, "c": 18.094}, "sites": [["Mg", "1a", 0, 0, 0], ["Mg", "1b", 0, 0, 0.5], ["Mg", "2g", 0, 0, 0.2459], ["Mg", "4i", 0, 0.5, 0.1233], ["Mg", "4i", 0, 0.5, 0.3672], ["In", "1c", 0.5, 0.5, 0], ["In", "2h", 0.5, 0.5, 0.2464], ["Bi", "1d", 0.5, 0.5, 0.5]], "relaxed_in": "r²SCAN", "starting_structure": "a calculated one from the Alexandria database"}, "values": {"unscreened_plasma_energy_of_free_electrons_eV": 6.63, "least_unscreened_plasma_energy_over_polarisations_eV": 5.78, "polarisation_of_plasmon_and_onset": "across c", "lowest_plasmon_eV": 11.58, "interband_onset_eV": null, "reflectance_percent": {"450 nm": 79, "550 nm": 79, "633 nm": 79, "650 nm": 79}, "permittivity_at_633_nm": {"ε1": -26, "ε2": 22}, "interband_ε2": {"0.5 eV": 76, "0.75 eV": 36, "1 eV": 46, "1.25 eV": 41, "1.5 eV": 37, "2 eV": 21, "3 eV": 7.6, "5 eV": 1.5}, "plasmonic_quality_−ε1/ε2_at_633_nm": 1.2, "colour_CIELAB": {"L*": 91, "a*": 1, "b*": 0, "C*": 1}, "sunlight_absorbed_by_an_opaque_piece_percent": 20, "daylight_through_a_10_nm_film_percent": 17, "width_of_hyperbolic_range_eV": 0.0, "absorption_of_a_small_sphere_in_water_um2_per_um3": {"400 to 700 nm": 8.5, "700 to 1350 nm": 2.5}, "mean_interband_ε2_from_800_to_2500_nm": 44}, "ground_state": {"method": "r²SCAN", "program": "dft", "energy_above_hull_meV_per_atom": 21, "magnetic_order": "none"}, "notes_on_the_results": {"notes": ["The free electrons' plasma energy is 6.63 eV (7.0 across c and 5.8 along c). The plasmon is given for light polarised across c, where the crystal conducts best. With the transitions between bands, the lowest plasmon lies at 11.58 eV, where that polarisation's ε₁ rises through zero and ε₂, with the free electrons' part, is 0.11.", "Up to 8 eV, the mean ε₂ of the transitions between bands has a local peak of 50 at 1.1 eV. For light polarised across c, the ε₂ of the transitions between bands is already over 1 at 0.3 eV, the lowest energy that is looked at, so no onset is given. A clear window, in which it stays under 1 just above the plasmon, is looked for only where the plasmon lies under 5 eV.", "At 633 nm, depending on the polarisation, it reflects 78% across c and 81% along c, a contrast of 3 points.", "The absorption of a small sphere of it in water has no strong, clear peak between 0.5 and 5 eV, but rises to 141 μm² per μm³ by 5 eV. The sphere's plasmon needs ε₁ near −3.5 and a small ε₂."]}, "run_times": {"this_property": ["r²SCAN single point with independent-particle optics (16 atoms, 196 k-points, 98-point k-mesh for the optics, 194 bands, k·p interpolation between the k-points): 2.5 min on 4 vCPUs (AMD EPYC)."]}}